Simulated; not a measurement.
{"subject": "A step of wet etching: the Si–N bond of Si(CH₂SiH₃)(OH)₂–NHSiH₃, attacked in water by OH⁻ with N(CH₃)₄⁺, with 3 further water molecules", "context": "The cluster is a free molecule that stands for one site of SiCN, with no lattice to hold it. The etchant is met in concentrated TMAH. Clusters and etchants are crossed systematically, so this needn't be a workable etch, and one step's rate isn't a film's etch rate.", "cluster_smiles": "O[Si:1](O)(C[SiH3])[NH:2][SiH3]", "etchant_smiles": "[OH-:3].C[N+](C)(C)C", "numbered_atoms": "1 is the centre, 2 leaves it, and 3 or an atom like it attacks. Protons on N, O, S and halogens are free to move, so the names are of the starting forms.", "total_charge": 0, "method": {"search": "A learned potential (OrbMol-v2), with a correction for the solvent that we fitted to DFT, searched at random for the complexes, intermediates and saddles, with protons passing directly or by way of the other molecules. It kept only paths on which the named etchant breaks the named bond, though a water may bind the centre too, and which leave the cluster's other bonds whole. So an attack by another of the molecules, on another bond or on a capping group may be faster. Most of that search ran on a quicker network that we taught to copy the potential, which then refined the lowest. All structures are closed shells, so no path by way of radicals, or of the solid's own electrons and holes, was searched.", "structures_and_vibrations": "B3LYP-D4 in PySCF, in a C-PCM continuum of water with SMD's radii (but at least 2 Å for metals), then converged the lowest candidates, followed each saddle downhill to both its ends by relaxations in short steps, and gave the vibrations, by differences of its forces. Its basis is def2-SVP on H to F, and def2-TZVP on heavier atoms without the main groups' f functions, with diffuse functions on N, chalcogens and halogens. Every structure, vibration and energy here is from DFT or beyond. ", "energies": "Final energies are single points by PySCF, in the def2-TZVPD basis with density fitting, in SMD's continuum of water at 25 °C, with SMD18's radii for Br and I and at least 2 Å for each metal. Elements past Kr have def2's scalar-relativistic core potentials, and there is no other relativity, no spin–orbit coupling and no counterpoise correction. The second continuum is C-PCM, with 1.2 times the van der Waals radii (1.32 Å for H, and at least 2.4 Å for metals) and no surface tensions. The values in a vacuum are on the same structures. There most ions with two or more negative charges don't bind their last electrons, which only the basis holds in. CCSD(T) is a composite estimate of its basis limit in a vacuum, with ωB97M-V's solvation energy added: Hartree–Fock in quadruple zeta, MP2's correlation extrapolated from triple and quadruple zeta (both by PySCF), and Psi4's DLPNO-CCSD(T) less its local MP2 in triple zeta, with its normal cut-offs, but for a tight one on pairs and looser ones on triples. The bases are jun-cc-pV(n+d)Z for H, B to F and Al to Cl, cc-pwCVnZ for the d block, and aug-cc-pwCVnZ less its highest diffuse shell for the heavier p block, with core potentials from Cu on. The d block's outer cores and the heavier p block's d shells are correlated, and other cores are frozen. On 14 small reactions of ours, the local approximation was 0.014 eV (0.6% of their mean size) from canonical CCSD(T) on average, and at most 0.04 eV (3%), and bound every complex a little too weakly.", "charges_and_bond_orders": "Charges, Wiberg's bond orders (both in intrinsic atomic orbitals) and frontier levels are ωB97M-V's in SMD. Atoms are numbered by their lines in that point's own structure, and angles are in degrees.", "free_energies": "A free energy adds to each method's energy the zero-point and thermal terms of a rigid rotor and harmonic oscillator, with Grimme's free-rotor entropy for soft modes, at 1 mol/L. Each state is the lowest arrangement that was found for it, with no symmetry number or entropy of conformers, so values are for one bond. Changes of conformer and of hydrogen bonds, the moves of protons away from an intermediate's centre or within the reactants' and products' complexes, and a metal's uptake of water are all taken to be fast.", "barriers_and_rates": "The barrier is the largest rise in free energy along the path, from the separate reactants, their complex, or any intermediate that is reached before that rise's top. B3LYP-D4, with estimated thermal terms, judges which minima off the path are so reached. But where such a minimum seemed deep enough to raise the barrier, and its way in lay within about 30 kJ/mol of that top, ωB97M-V at 25 °C settles it for all methods. Every method's barrier is along the path that is lowest by ωB97M-V, which needn't be its own lowest. Rates are Eyring's, with no tunnelling or recrossing. The continuum is that of pure water at 25 °C at every temperature, which is a rough stand-in for a hot or concentrated bath, and its own entropy is counted in the energy. Bringing molecules together costs a gas's entropy here, so a barrier from the separate reactants probably grows too fast with temperature, by roughly 15 kJ/mol in 100 K, and these rates give no reliable activation energy."}, "known_errors": "These calculations missed their check against measurements, in every method. On 31 measured rates of molecules in water, ωB97M-V's barriers are 13 kJ/mol (17%) off on average, which is over a hundredfold in rate. It orders 49 of 53 clearly different pairs of molecules' rates rightly, but its differences are about as far off as the measured ones are large. Against 19 etch rates of Si, Ge and their compounds, each taken as one site's barrier, it's 27 kJ/mol (30%) off, and orders only 16 of 21 clear pairs rightly, so it doesn't predict selectivities. Its 22 activation energies are 30 kJ/mol (51%) too low on average. No molecule tested an oxidation, fluoride's attack on Si, or any bond of Si or Ge but Si–O, and nothing tested HfO₂, ZrO₂, a low-k film or any III–V compound but AlN. For Si–N bonds, ωB97M-V's barriers are 38 kJ/mol (40%) too low on average against six etch rates of silicon nitride, and they wrongly make it faster than silica in dilute HF. Water's own path also runs in such a bath, so a barrier above water's doesn't mean that this etchant slows the step. In our own tests, three new searches in place of the one, with an earlier and less thorough way of following them up, moved 102 barriers by 4 kJ/mol (6%) on average, 13 of them by over 10, and by at most 26. Converging and vibrating the structures again in a triple-zeta basis on every atom moved 21 smaller cases' barriers by 1.2 kJ/mol (1.4%) on average, and by at most 4. The forces leave out the grid's response. Adding it, on a finer grid, moved 34 structures' free energies by 0.3 kJ/mol on average (0.4% of a typical barrier), and by at most 3.", "separate_reactants": {"about": "The zero of every level is the cluster alone at 1 mol/L, and the etchant together with its waters at 1 mol/L, each in the continuum. That leaves out the coming together of C₄H₁₂N⁺ and OH⁻ from a dilute bath, whose free energy is +6 kJ/mol by ωB97M-V at 1 mol/L, from three waters round each.", "cluster": {"centre": "Si2", "centre's_charge": 1.8, "centre's_neighbours": [{"atoms": "Si2–N6", "group": "NH(Si), which leaves", "length_ang": 1.714, "bond_order": 0.77, "charge": -1.21, "hydrogen_bonds_accepted": 0}, {"atoms": "Si2–O1", "group": "OH", "length_ang": 1.656, "bond_order": 0.73, "charge": -0.91, "hydrogen_bonds_accepted": 0, "angle_from_the_leaving_atom": 102}, {"atoms": "Si2–O3", "group": "OH", "length_ang": 1.655, "bond_order": 0.76, "charge": -0.91, "hydrogen_bonds_accepted": 0, "angle_from_the_leaving_atom": 111}, {"atoms": "Si2–C4", "group": "CH₂(Si)", "length_ang": 1.851, "bond_order": 0.77, "charge": -1.14, "angle_from_the_leaving_atom": 115}], "highest_filled_eV": -9.756, "lowest_empty_eV": 0.785}, "etchant_with_its_waters": {"molecules": "C₄H₁₂N⁺ + OH⁻ + 3 H₂O", "highest_filled_eV": -9.823}}, "mechanism": "associative: the centre takes a new group, and the bond breaks afterwards", "lowest_path_found": [{"point": "the reactants' complex", "molecules": "Si₃CH₁₀NO₂⁻ + C₄H₁₂N⁺ + 4 H₂O", "free_energy_at_25_C_kJ_per_mol": {"ωB97M-V": -14.9, "PBE0-D3(BJ)": -15.4, "r²SCAN-D4": -17.9, "LC-ωPBE-D3(BJ)": -11.6, "ωB97M-V in C-PCM": -20.9}, "energy_without_thermal_terms_by_ωB97M-V_kJ_per_mol": -82.9, "centre": "Si2", "centre's_charge": 1.74, "centre's_neighbours": [{"atoms": "Si2–N6", "group": "NH(Si), which leaves", "length_ang": 1.739, "bond_order": 0.73, "charge": -1.19, "hydrogen_bonds_accepted": 0}, {"atoms": "Si2–O1", "group": "O", "length_ang": 1.605, "bond_order": 0.9, "charge": -1.03, "hydrogen_bonds_accepted": 3, "angle_from_the_leaving_atom": 111}, {"atoms": "Si2–O3", "group": "OH", "length_ang": 1.665, "bond_order": 0.72, "charge": -0.94, "hydrogen_bonds_accepted": 0, "angle_from_the_leaving_atom": 103}, {"atoms": "Si2–C4", "group": "CH₂(Si)", "length_ang": 1.879, "bond_order": 0.72, "charge": -1.12, "angle_from_the_leaving_atom": 110}]}, {"point": "saddle 1", "what": "Between the two ends of its descents, Si2–O8 forms.", "unstable_mode_per_cm": "133i", "that_mode_mostly_changes": ["Si2–O8"], "free_energy_at_25_C_kJ_per_mol": {"ωB97M-V": 43.9, "PBE0-D3(BJ)": 48.1, "r²SCAN-D4": 41.9, "LC-ωPBE-D3(BJ)": 50.6, "ωB97M-V in C-PCM": 36.1}, "energy_without_thermal_terms_by_ωB97M-V_kJ_per_mol": -31.8, "centre": "Si2", "centre's_charge": 1.74, "centre's_neighbours": [{"atoms": "Si2–N6", "group": "NH(Si), which leaves", "length_ang": 1.725, "bond_order": 0.77, "charge": -1.18, "hydrogen_bonds_accepted": 0}, {"atoms": "Si2–O1", "group": "OH", "length_ang": 1.707, "bond_order": 0.64, "charge": -0.93, "hydrogen_bonds_accepted": 0, "angle_from_the_leaving_atom": 99}, {"atoms": "Si2–O3", "group": "OH", "length_ang": 1.664, "bond_order": 0.73, "charge": -0.91, "hydrogen_bonds_accepted": 0, "angle_from_the_leaving_atom": 118}, {"atoms": "Si2–C4", "group": "CH₂(Si)", "length_ang": 1.869, "bond_order": 0.76, "charge": -1.1, "angle_from_the_leaving_atom": 119}, {"atoms": "Si2–O8", "group": "OH", "length_ang": 2.457, "bond_order": 0.18, "charge": -0.9, "hydrogen_bonds_accepted": 2, "angle_from_the_leaving_atom": 80}]}, {"point": "intermediate 1", "what": "an adduct", "molecules": "Si₃CH₁₂NO₃⁻ + C₄H₁₂N⁺ + 3 H₂O", "free_energy_at_25_C_kJ_per_mol": {"ωB97M-V": 17.9, "PBE0-D3(BJ)": 25.5, "r²SCAN-D4": 23.2, "LC-ωPBE-D3(BJ)": 23.7, "ωB97M-V in C-PCM": 10.8}, "energy_without_thermal_terms_by_ωB97M-V_kJ_per_mol": -64.1, "centre": "Si2", "centre's_charge": 1.72, "centre's_neighbours": [{"atoms": "Si2–N6", "group": "NH(Si), which leaves", "length_ang": 1.748, "bond_order": 0.73, "charge": -1.17, "hydrogen_bonds_accepted": 0}, {"atoms": "Si2–O1", "group": "OH", "length_ang": 1.801, "bond_order": 0.52, "charge": -0.9, "hydrogen_bonds_accepted": 1, "angle_from_the_leaving_atom": 89}, {"atoms": "Si2–O3", "group": "OH", "length_ang": 1.837, "bond_order": 0.49, "charge": -0.88, "hydrogen_bonds_accepted": 1, "angle_from_the_leaving_atom": 87}, {"atoms": "Si2–C4", "group": "CH₂(Si)", "length_ang": 1.901, "bond_order": 0.72, "charge": -1.1, "angle_from_the_leaving_atom": 122}, {"atoms": "Si2–O8", "group": "OH", "length_ang": 1.714, "bond_order": 0.66, "charge": -0.87, "hydrogen_bonds_accepted": 1, "angle_from_the_leaving_atom": 122}]}, {"point": "saddle 2", "what": "Between the two ends of its descents, H46 moves from O16 to N6.", "unstable_mode_per_cm": "1059i", "that_mode_mostly_changes": ["O16–H46", "N6–H46"], "free_energy_at_25_C_kJ_per_mol": {"ωB97M-V": 52.4, "PBE0-D3(BJ)": 50.8, "r²SCAN-D4": 46.4, "LC-ωPBE-D3(BJ)": 52.2, "ωB97M-V in C-PCM": 56.4}, "energy_without_thermal_terms_by_ωB97M-V_kJ_per_mol": -23.1, "centre": "Si2", "centre's_charge": 1.74, "centre's_neighbours": [{"atoms": "Si2–N6", "group": "NH₂(Si), which leaves", "length_ang": 1.944, "bond_order": 0.47, "charge": -1.04, "hydrogen_bonds_accepted": 0}, {"atoms": "Si2–O1", "group": "OH", "length_ang": 1.71, "bond_order": 0.66, "charge": -0.87, "hydrogen_bonds_accepted": 1, "angle_from_the_leaving_atom": 85}, {"atoms": "Si2–O3", "group": "OH", "length_ang": 1.698, "bond_order": 0.68, "charge": -0.92, "hydrogen_bonds_accepted": 0, "angle_from_the_leaving_atom": 86}, {"atoms": "Si2–C4", "group": "CH₂(Si)", "length_ang": 1.896, "bond_order": 0.72, "charge": -1.1, "angle_from_the_leaving_atom": 94}, {"atoms": "Si2–O8", "group": "OH", "length_ang": 1.785, "bond_order": 0.57, "charge": -0.97, "hydrogen_bonds_accepted": 0, "angle_from_the_leaving_atom": 172}], "other_changing_bonds": [{"atoms": "N6–H46", "length_ang": 1.28, "bond_order": 0.45}, {"atoms": "O16–H46", "length_ang": 1.246, "bond_order": 0.41}]}, {"point": "intermediate 2", "what": "an adduct", "molecules": "Si₃CH₁₃NO₃ + C₄H₁₂N⁺ + OH⁻ + 2 H₂O", "free_energy_at_25_C_kJ_per_mol": {"ωB97M-V": 45.5, "PBE0-D3(BJ)": 47.9, "r²SCAN-D4": 45.3, "LC-ωPBE-D3(BJ)": 46.4, "ωB97M-V in C-PCM": 53.9}, "energy_without_thermal_terms_by_ωB97M-V_kJ_per_mol": -35.0, "centre": "Si2", "centre's_charge": 1.75, "centre's_neighbours": [{"atoms": "Si2–N6", "group": "NH₂(Si), which leaves", "length_ang": 2.052, "bond_order": 0.38, "charge": -0.95, "hydrogen_bonds_accepted": 0}, {"atoms": "Si2–O1", "group": "OH", "length_ang": 1.696, "bond_order": 0.68, "charge": -0.87, "hydrogen_bonds_accepted": 1, "angle_from_the_leaving_atom": 83}, {"atoms": "Si2–O3", "group": "OH", "length_ang": 1.686, "bond_order": 0.69, "charge": -0.92, "hydrogen_bonds_accepted": 0, "angle_from_the_leaving_atom": 83}, {"atoms": "Si2–C4", "group": "CH₂(Si)", "length_ang": 1.885, "bond_order": 0.74, "charge": -1.11, "angle_from_the_leaving_atom": 91}, {"atoms": "Si2–O8", "group": "OH", "length_ang": 1.751, "bond_order": 0.6, "charge": -0.96, "hydrogen_bonds_accepted": 0, "angle_from_the_leaving_atom": 172}], "imaginary_modes_counted_as_real_per_cm": ["5i"]}, {"point": "saddle 3", "what": "Between the two ends of its descents, Si2–N6 breaks.", "unstable_mode_per_cm": "134i", "that_mode_mostly_changes": ["Si2–N6"], "free_energy_at_25_C_kJ_per_mol": {"ωB97M-V": 47.5, "PBE0-D3(BJ)": 55.8, "r²SCAN-D4": 48.0, "LC-ωPBE-D3(BJ)": 55.6, "ωB97M-V in C-PCM": 53.5}, "energy_without_thermal_terms_by_ωB97M-V_kJ_per_mol": -31.9, "centre": "Si2", "centre's_charge": 1.79, "centre's_neighbours": [{"atoms": "Si2–N6", "group": "NH₂(Si), which leaves", "length_ang": 2.459, "bond_order": 0.19, "charge": -0.97, "hydrogen_bonds_accepted": 0}, {"atoms": "Si2–O1", "group": "OH", "length_ang": 1.669, "bond_order": 0.72, "charge": -0.87, "hydrogen_bonds_accepted": 1, "angle_from_the_leaving_atom": 79}, {"atoms": "Si2–O3", "group": "OH", "length_ang": 1.669, "bond_order": 0.7, "charge": -0.87, "hydrogen_bonds_accepted": 1, "angle_from_the_leaving_atom": 77}, {"atoms": "Si2–C4", "group": "CH₂(Si)", "length_ang": 1.863, "bond_order": 0.77, "charge": -1.1, "angle_from_the_leaving_atom": 85}, {"atoms": "Si2–O8", "group": "OH", "length_ang": 1.701, "bond_order": 0.67, "charge": -0.94, "hydrogen_bonds_accepted": 0, "angle_from_the_leaving_atom": 171}]}, {"point": "the products' complex", "molecules": "Si₂CH₇O₃⁻ + C₄H₁₂N⁺ + SiH₅N + 3 H₂O", "free_energy_at_25_C_kJ_per_mol": {"ωB97M-V": -36.6, "PBE0-D3(BJ)": -36.8, "r²SCAN-D4": -42.8, "LC-ωPBE-D3(BJ)": -29.5, "ωB97M-V in C-PCM": -44.6}, "energy_without_thermal_terms_by_ωB97M-V_kJ_per_mol": -107.2, "centre": "Si2", "centre's_charge": 1.77, "centre's_neighbours": [{"atoms": "Si2–N6", "group": "NH₂(Si), which leaves", "length_ang": 3.663, "bond_order": 0, "charge": -1.01, "hydrogen_bonds_accepted": 1}, {"atoms": "Si2–O1", "group": "OH", "length_ang": 1.671, "bond_order": 0.69, "charge": -0.95, "hydrogen_bonds_accepted": 0}, {"atoms": "Si2–O3", "group": "OH", "length_ang": 1.662, "bond_order": 0.73, "charge": -0.95, "hydrogen_bonds_accepted": 0}, {"atoms": "Si2–C4", "group": "CH₂(Si)", "length_ang": 1.876, "bond_order": 0.72, "charge": -1.13}, {"atoms": "Si2–O8", "group": "O", "length_ang": 1.599, "bond_order": 0.95, "charge": -1.07, "hydrogen_bonds_accepted": 2}]}], "barrier": {"at_25_C_kJ_per_mol": {"ωB97M-V": 67.3, "PBE0-D3(BJ)": 71.2, "r²SCAN-D4": 65.8, "LC-ωPBE-D3(BJ)": 67.2, "ωB97M-V in C-PCM": 77.3}, "range_over_the_methods_kJ_per_mol": 11.5, "that_range_as_percent_of_ωB97M-V's_barrier": 17, "by_ωB97M-V_it_runs": "from the reactants' complex to saddle 2", "its_parts_by_ωB97M-V_kJ_per_mol": {"energy_in_a_vacuum": 149.6, "the_continuum": -89.9, "zero_point_energy": -1.2, "thermal_enthalpy": -7.0, "minus_T_times_entropy": 15.8}, "the_same_rise_by_the_structures'_B3LYP-D4_kJ_per_mol": 86.9}, "rates": [{"celsius": 25, "barrier_by_ωB97M-V_kJ_per_mol": 67.3, "log10_of_the_rate_per_second_with_1_mol_per_L_of_etchant_with_its_parts_together": {"ωB97M-V": 1.0, "PBE0-D3(BJ)": 0.3, "r²SCAN-D4": 1.3, "LC-ωPBE-D3(BJ)": 1.0, "ωB97M-V in C-PCM": -0.7}}, {"celsius": 80, "barrier_by_ωB97M-V_kJ_per_mol": 69.4, "log10_of_the_rate_per_second_with_1_mol_per_L_of_etchant_with_its_parts_together": {"ωB97M-V": 2.6, "PBE0-D3(BJ)": 2.1, "r²SCAN-D4": 2.9, "LC-ωPBE-D3(BJ)": 2.7, "ωB97M-V in C-PCM": 1.1}}], "another_path": {"mechanism": "associative: the centre takes a new group, and the bond breaks afterwards", "points": ["the reactants' complex", "saddle 1", "intermediate 1", {"point": "saddle 4", "what": "Between the two ends of its descents, Si2–N6 breaks, H18 moves from O3 to O16 and H46 moves from O16 to N6.", "unstable_mode_per_cm": "1048i", "that_mode_mostly_changes": ["O16–H46", "N6–H46"], "free_energy_at_25_C_kJ_per_mol": {"ωB97M-V": 56.1, "PBE0-D3(BJ)": 56.5, "r²SCAN-D4": 49.0, "LC-ωPBE-D3(BJ)": 58.5, "ωB97M-V in C-PCM": 53.3}, "energy_without_thermal_terms_by_ωB97M-V_kJ_per_mol": -19.7, "centre": "Si2", "centre's_charge": 1.72, "centre's_neighbours": [{"atoms": "Si2–N6", "group": "NH₂(Si), which leaves", "length_ang": 1.991, "bond_order": 0.45, "charge": -1.05, "hydrogen_bonds_accepted": 0}, {"atoms": "Si2–O1", "group": "OH", "length_ang": 1.705, "bond_order": 0.66, "charge": -0.87, "hydrogen_bonds_accepted": 1, "angle_from_the_leaving_atom": 85}, {"atoms": "Si2–O3", "group": "OH", "length_ang": 1.688, "bond_order": 0.7, "charge": -0.93, "hydrogen_bonds_accepted": 0, "angle_from_the_leaving_atom": 89}, {"atoms": "Si2–C4", "group": "CH₂(Si)", "length_ang": 1.889, "bond_order": 0.74, "charge": -1.09, "angle_from_the_leaving_atom": 91}, {"atoms": "Si2–O8", "group": "OH", "length_ang": 1.784, "bond_order": 0.56, "charge": -0.89, "hydrogen_bonds_accepted": 1, "angle_from_the_leaving_atom": 177}], "other_changing_bonds": [{"atoms": "N6–H46", "length_ang": 1.268, "bond_order": 0.46}, {"atoms": "O16–H18", "length_ang": 1.866, "bond_order": 0.08}, {"atoms": "O16–H46", "length_ang": 1.249, "bond_order": 0.4}]}, "the products' complex"], "barrier_at_25_C_kJ_per_mol": {"ωB97M-V": 71.0, "PBE0-D3(BJ)": 71.9, "r²SCAN-D4": 66.8, "LC-ωPBE-D3(BJ)": 70.1, "ωB97M-V in C-PCM": 74.1}}, "net_reaction": {"about": "That bond's reaction with the neutral reagent, between separate molecules in the continuum with no explicit water, each at 1 mol/L but for water, which is pure. Against eight measured equilibria, ωB97M-V's net reactions are 28 kJ/mol (109%) too favourable for the four in which HF replaces a borate's OH, and 6 (47%) off on average for the rest.", "smiles": "O + O[Si](O)(C[SiH3])N[SiH3] >> N[SiH3] + O[Si](O)(O)C[SiH3]", "free_energy_at_25_C_kJ_per_mol": {"ωB97M-V": -37.4, "PBE0-D3(BJ)": -34.0, "r²SCAN-D4": -40.1, "LC-ωPBE-D3(BJ)": -32.0, "CCSD(T)": -36.2, "ωB97M-V in C-PCM": -41.6}, "energy_without_thermal_terms_by_ωB97M-V_kJ_per_mol": -22.0}, "other_saddles_or_held_points": {"about": "These are the structures' own B3LYP-D4 energies, with no thermal terms, above the reactants' complex. None is on the paths above.", "list": [{"between": ["the reactants' complex", "the products' complex"], "is_a_saddle": true, "energy_kJ_per_mol": 106.4, "changing_bonds_ang": ["Si–N 1.95", "Si–O 2.50", "O–H 1.74"]}]}, "starts_in_the_search": 8867, "series": ["Si(OH)₂R–NHSiH₃, in which what changes is the group R on the centre", "Si(CH₂SiH₃)(OH)₂–NHSiH₃ with each etchant"], "structures_ang": {"the separate cluster": ["O 1.724 0.617 -0.516", "Si 0.727 -0.699 -0.399", "O 1.477 -2.098 -0.866", "C -0.741 -0.536 -1.515", "Si -1.819 0.973 -1.259", "N 0.370 -0.731 1.277", "Si 0.544 0.531 2.450", "H 1.904 0.996 -1.389", "H 2.237 -2.396 -0.343", "H -1.373 -1.432 -1.381", "H -0.397 -0.545 -2.565", "H -2.964 0.970 -2.208", "H -1.047 2.224 -1.479", "H -2.369 1.009 0.122", "H -0.027 -1.601 1.632", "H 0.018 1.818 1.931", "H -0.223 0.139 3.658", "H 1.958 0.762 2.850"], "the reactants' complex": ["O 1.104 -0.961 -0.489", "Si -0.130 -1.691 0.231", "O -0.801 -0.816 1.479", "C 0.407 -3.352 0.926", "Si 1.810 -3.352 2.156", "N -1.465 -1.897 -0.866", "Si -1.471 -2.100 -2.573", "O 1.014 0.539 3.060", "C 0.036 2.507 0.039", "N -1.435 2.730 -0.150", "C -2.157 2.395 1.121", "C -1.684 4.164 -0.503", "C -1.936 1.847 -1.254", "O 3.032 -2.423 -1.579", "O 1.146 0.536 -2.659", "O 2.751 0.447 0.972", "H -0.180 -0.360 2.096", "H 1.731 0.531 2.372", "H 0.703 -3.999 0.081", "H -0.467 -3.834 1.402", "H 3.067 -2.831 1.553", "H 2.102 -4.723 2.660", "H 1.501 -2.508 3.343", "H -2.381 -1.957 -0.418", "H -1.833 -0.866 -3.325", "H -2.462 -3.139 -2.967", "H -0.124 -2.525 -3.027", "H 1.332 -0.055 3.756", "H 0.378 3.132 0.872", "H 0.201 1.448 0.258", "H 0.551 2.786 -0.887", "H -1.785 3.053 1.915", "H -1.954 1.346 1.366", "H -3.230 2.555 0.963", "H -1.156 4.389 -1.437", "H -2.763 4.309 -0.630", "H -1.306 4.793 0.311", "H -3.011 2.022 -1.378", "H -1.398 2.102 -2.174", "H -1.747 0.802 -0.982", "H 3.510 -2.822 -0.839", "H 2.295 -1.897 -1.147", "H 1.090 -0.033 -1.833", "H 1.451 -0.069 -3.350", "H 3.523 -0.112 1.141", "H 2.140 -0.114 0.392"], "saddle 1": ["O -0.693 -2.859 1.502", "Si 0.557 -1.940 0.791", "O -0.210 -1.620 -0.651", "C 1.897 -3.242 0.754", "Si 2.015 -4.196 -0.847", "N 0.665 -0.674 1.958", "Si -0.236 -0.515 3.415", "O 2.290 -0.535 -0.239", "C -0.808 2.078 0.227", "N -2.156 1.826 -0.379", "C -2.800 0.655 0.303", "C -3.018 3.039 -0.208", "C -1.996 1.527 -1.839", "O 1.338 -0.149 -2.521", "O 1.868 2.586 -2.284", "O 2.713 1.966 0.325", "H -1.590 -2.550 1.309", "H 0.263 -1.109 -1.336", "H 2.885 -2.809 0.974", "H 1.677 -3.969 1.556", "H 3.051 -5.263 -0.767", "H 2.377 -3.316 -1.989", "H 0.725 -4.859 -1.177", "H 1.373 0.033 1.777", "H 0.170 0.765 4.054", "H -1.706 -0.468 3.196", "H 0.013 -1.608 4.394", "H 3.130 -1.013 -0.232", "H -0.941 2.288 1.294", "H -0.355 2.936 -0.282", "H -0.194 1.184 0.093", "H -3.781 0.484 -0.155", "H -2.154 -0.219 0.171", "H -2.909 0.892 1.368", "H -3.999 2.836 -0.655", "H -3.121 3.245 0.864", "H -2.535 3.884 -0.715", "H -1.519 2.389 -2.320", "H -1.365 0.638 -1.944", "H -2.988 1.347 -2.269", "H 1.854 -0.319 -1.623", "H 1.765 -0.707 -3.186", "H 2.167 2.505 -1.350", "H 1.650 1.656 -2.517", "H 2.555 0.972 0.149", "H 2.075 2.207 1.013"], "intermediate 1": ["O 2.118 -0.135 -1.741", "Si 2.055 0.714 -0.155", "O 1.802 1.502 1.486", "C 3.919 1.087 -0.162", "Si 4.947 -0.325 0.488", "N 1.416 -0.747 0.561", "Si 1.074 -0.980 2.227", "O 1.045 1.907 -0.860", "C -3.456 -0.562 -1.459", "N -3.030 -0.654 -0.025", "C -2.233 -1.907 0.180", "C -2.190 0.536 0.329", "C -4.244 -0.687 0.855", "O 0.003 -1.294 -2.845", "O -0.666 1.476 -2.969", "O -0.337 2.870 2.316", "H 2.467 0.427 -2.447", "H 2.601 1.869 1.885", "H 4.169 1.982 0.433", "H 4.259 1.282 -1.194", "H 4.665 -0.598 1.923", "H 6.409 -0.041 0.388", "H 4.704 -1.584 -0.265", "H 1.290 -1.554 -0.046", "H 0.695 -2.421 2.366", "H -0.081 -0.216 2.768", "H 2.218 -0.771 3.153", "H 0.770 2.578 -0.220", "H -4.036 0.359 -1.591", "H -4.070 -1.439 -1.696", "H -2.559 -0.541 -2.087", "H -1.343 -1.861 -0.458", "H -1.944 -1.967 1.235", "H -2.857 -2.766 -0.093", "H -1.897 0.451 1.380", "H -2.785 1.442 0.168", "H -1.302 0.542 -0.310", "H -3.914 -0.755 1.898", "H -4.845 -1.564 0.586", "H -4.816 0.234 0.694", "H 0.822 -0.903 -2.415", "H 0.321 -1.708 -3.660", "H -0.581 0.505 -3.067", "H -0.063 1.670 -2.212", "H -0.971 2.214 2.640", "H 0.451 2.333 2.021"], "saddle 2": ["O -2.200 -1.636 -2.674", "Si -0.948 -0.477 -2.555", "O -1.192 1.099 -1.973", "C 0.827 -1.030 -2.926", "Si 2.087 0.330 -2.727", "N -0.852 -1.005 -0.685", "Si -0.915 -2.704 -0.257", "O -1.258 0.132 -4.204", "C 1.798 -0.181 1.908", "N 1.606 1.275 2.209", "C 2.867 2.019 1.888", "C 1.280 1.444 3.662", "C 0.481 1.819 1.380", "O -4.447 -0.954 -1.083", "O -2.040 -0.837 3.118", "O -2.678 0.064 0.692", "H -2.569 -1.684 -3.568", "H -1.284 1.732 -2.699", "H 1.147 -1.865 -2.282", "H 0.903 -1.382 -3.969", "H 1.787 1.493 -3.606", "H 3.460 -0.136 -3.072", "H 2.137 0.827 -1.327", "H -0.006 -0.584 -0.293", "H -0.294 -3.589 -1.273", "H -2.319 -3.124 -0.049", "H -0.180 -2.900 1.021", "H -0.993 -0.477 -4.906", "H 2.623 -0.558 2.524", "H 0.870 -0.711 2.145", "H 2.035 -0.288 0.843", "H 2.711 3.081 2.110", "H 3.678 1.614 2.505", "H 3.090 1.880 0.823", "H 2.107 1.037 4.255", "H 1.150 2.513 3.868", "H 0.352 0.899 3.874", "H -0.431 1.263 1.622", "H 0.734 1.689 0.323", "H 0.359 2.882 1.619", "H -3.902 -0.528 -0.369", "H -3.753 -1.265 -1.702", "H -2.270 -0.476 2.211", "H -1.199 -1.300 2.990", "H -2.590 1.025 0.620", "H -1.775 -0.426 -0.013"], "intermediate 2": ["O -2.160 -1.674 -2.676", "Si -0.926 -0.510 -2.648", "O -1.223 1.040 -2.055", "C 0.859 -1.068 -2.880", "Si 2.099 0.324 -2.757", "N -0.840 -1.000 -0.657", "Si -0.950 -2.715 -0.197", "O -1.188 0.031 -4.293", "C 1.908 -0.158 1.829", "N 1.615 1.261 2.215", "C 2.823 2.107 1.949", "C 1.272 1.320 3.673", "C 0.459 1.776 1.410", "O -4.414 -0.872 -1.077", "O -2.061 -0.855 3.023", "O -2.914 0.171 0.809", "H -2.552 -1.781 -3.555", "H -1.346 1.683 -2.769", "H 1.168 -1.845 -2.163", "H 0.970 -1.503 -3.888", "H 1.810 1.403 -3.739", "H 3.483 -0.159 -3.021", "H 2.096 0.932 -1.401", "H 0.025 -0.591 -0.293", "H -0.321 -3.568 -1.228", "H -2.370 -3.070 -0.014", "H -0.222 -2.907 1.082", "H -0.907 -0.592 -4.977", "H 2.752 -0.515 2.431", "H 1.016 -0.765 2.023", "H 2.159 -0.184 0.763", "H 2.595 3.140 2.236", "H 3.658 1.719 2.545", "H 3.058 2.050 0.879", "H 2.124 0.938 4.247", "H 1.067 2.364 3.940", "H 0.384 0.701 3.846", "H -0.418 1.153 1.618", "H 0.722 1.716 0.347", "H 0.271 2.815 1.701", "H -3.879 -0.437 -0.337", "H -3.720 -1.208 -1.677", "H -2.380 -0.418 2.154", "H -1.099 -0.906 2.938", "H -2.889 1.138 0.795", "H -1.613 -0.480 -0.150"], "saddle 3": ["O -1.026 -1.074 -1.449", "Si 0.438 -0.409 -1.900", "O 1.331 0.388 -0.737", "C 1.372 -1.311 -3.236", "Si 3.229 -1.075 -3.214", "N 1.193 -2.235 -0.437", "Si 0.900 -3.907 -0.876", "O -0.090 1.003 -2.687", "C -1.765 1.127 1.031", "N -1.512 2.480 1.627", "C -0.347 3.121 0.934", "C -1.205 2.331 3.087", "C -2.728 3.338 1.455", "O -1.961 -2.427 0.876", "O 1.829 0.042 2.055", "O 0.086 -1.874 2.400", "H -1.780 -0.513 -1.690", "H 1.313 1.350 -0.854", "H 1.163 -2.392 -3.228", "H 1.013 -0.933 -4.209", "H 3.580 0.367 -3.293", "H 3.862 -1.763 -4.372", "H 3.830 -1.630 -1.974", "H 2.192 -2.042 -0.330", "H -0.386 -4.029 -1.599", "H 0.860 -4.802 0.310", "H 2.003 -4.340 -1.768", "H -0.530 0.884 -3.540", "H -0.866 0.517 1.160", "H -2.615 0.670 1.552", "H -1.990 1.253 -0.033", "H -0.580 3.202 -0.134", "H -0.188 4.115 1.369", "H 0.536 2.491 1.085", "H -0.318 1.697 3.192", "H -1.018 3.327 3.506", "H -2.068 1.866 3.577", "H -3.570 2.855 1.965", "H -2.936 3.436 0.383", "H -2.527 4.321 1.897", "H -1.689 -1.994 0.044", "H -1.184 -2.238 1.502", "H 1.171 -0.711 2.234", "H 1.724 0.199 1.097", "H 0.494 -2.679 2.749", "H 0.762 -1.999 0.473"], "the products' complex": ["O -1.356 0.332 -0.636", "Si -1.417 -1.316 -0.904", "O -1.159 -1.477 -2.538", "C -3.180 -1.877 -0.597", "Si -4.548 -0.851 -1.344", "N -2.011 0.737 2.070", "Si -1.555 2.211 2.864", "O -0.357 -2.119 -0.016", "C 1.373 2.659 0.005", "N 2.313 1.491 -0.009", "C 2.257 0.821 -1.350", "C 1.913 0.512 1.054", "C 3.708 1.972 0.252", "O 1.469 -1.862 -3.327", "O -0.378 -1.782 2.576", "O 2.006 -2.738 -0.824", "H -1.544 0.584 0.307", "H -0.228 -1.592 -2.846", "H -3.341 -1.895 0.497", "H -3.287 -2.920 -0.945", "H -4.608 0.501 -0.726", "H -5.884 -1.481 -1.144", "H -4.370 -0.668 -2.810", "H -3.013 0.552 1.998", "H -2.151 2.396 4.217", "H -1.982 3.361 2.028", "H -0.081 2.210 3.002", "H -0.851 -2.538 2.953", "H 0.358 2.288 -0.177", "H 1.673 3.356 -0.785", "H 1.432 3.142 0.987", "H 2.948 -0.029 -1.342", "H 2.552 1.548 -2.115", "H 1.233 0.476 -1.522", "H 0.900 0.159 0.835", "H 2.618 -0.327 1.035", "H 1.943 1.020 2.024", "H 4.383 1.108 0.231", "H 3.732 2.452 1.237", "H 3.982 2.690 -0.530", "H 1.761 -2.245 -2.457", "H 1.529 -2.594 -3.959", "H -0.383 -1.939 1.575", "H -1.541 -0.118 2.397", "H 1.067 -2.508 -0.486", "H 2.074 -3.702 -0.755"], "saddle 4": ["O 0.717 -1.950 -0.779", "Si 1.570 -0.563 -0.273", "O 0.758 0.562 0.688", "C 3.411 -0.334 -0.636", "Si 4.165 1.113 0.269", "N 1.975 -1.631 1.357", "Si 2.362 -3.331 1.191", "O 1.132 0.342 -1.747", "C -2.182 2.324 -0.690", "N -3.131 1.201 -0.396", "C -2.801 0.024 -1.264", "C -4.534 1.649 -0.675", "C -3.007 0.809 1.047", "O -1.462 -2.545 0.979", "O 2.472 2.253 -3.078", "O -0.024 -1.099 2.774", "H 0.388 -1.866 -1.686", "H 0.489 0.230 1.569", "H 3.991 -1.227 -0.354", "H 3.572 -0.163 -1.712", "H 3.514 2.399 -0.098", "H 5.618 1.252 -0.031", "H 4.037 0.949 1.743", "H 2.731 -1.159 1.862", "H 3.137 -3.631 -0.039", "H 1.130 -4.150 1.197", "H 3.196 -3.749 2.351", "H 0.212 0.643 -1.741", "H -2.447 3.177 -0.055", "H -1.164 1.985 -0.467", "H -2.276 2.590 -1.749", "H -1.783 -0.305 -1.034", "H -3.515 -0.779 -1.046", "H -2.878 0.333 -2.313", "H -4.605 1.932 -1.732", "H -5.215 0.818 -0.454", "H -4.758 2.509 -0.033", "H -3.251 1.681 1.665", "H -1.978 0.483 1.231", "H -3.708 -0.010 1.246", "H -1.057 -2.072 1.749", "H -0.782 -2.424 0.284", "H 2.821 2.861 -2.410", "H 2.001 1.549 -2.553", "H 0.172 -1.228 3.713", "H 0.987 -1.451 2.131"]}, "run_times": ["search by a learned potential (OrbMol-v2) plus a model of solvation (46 atoms): 1,552 s on 32 vCPUs (AMD EPYC).", "convergence of saddles, with the descents to their ends, by B3LYP-D4 in C-PCM water, in PySCF, 5 runs (46 atoms): 1,748 to 3,482 s each on 16 vCPUs (AMD EPYC, Intel Xeon).", "relaxation of the lowest candidates by B3LYP-D4 in C-PCM water, in PySCF, 4 runs (46 atoms): 1,327 to 1,765 s each on 16 vCPUs (AMD EPYC, Intel Xeon).", "vibrations by B3LYP-D4 in C-PCM water, in PySCF, 16 runs (46 atoms): 1,307 to 2,554 s each on 32 vCPUs (AMD EPYC, Intel Xeon).", "def2-TZVPD single points in PySCF, in four functionals in SMD water, and in ωB97M-V also in C-PCM and a vacuum, 9 runs (46 atoms): 1,107 to 2,056 s each on 16 vCPUs (AMD EPYC).", "search by a learned potential (OrbMol-v2) plus a model of solvation, 3 runs (14 to 28 atoms): 36 to 2,044 s each on 16 vCPUs (AMD EPYC).", "relaxation of the lowest candidates by B3LYP-D4 in C-PCM water, in PySCF, 2 runs (18 to 28 atoms): 223 to 419 s each on 8 vCPUs (AMD EPYC).", "vibrations by B3LYP-D4 in C-PCM water, in PySCF, 2 runs (18 to 28 atoms): 230 to 659 s each on 16 vCPUs (AMD EPYC, Intel Xeon).", "search by a learned potential (OrbMol-v2) plus a model of solvation, 2 runs (3 to 7 atoms): 10 to 22 s each on 4 vCPUs (AMD EPYC).", "relaxation of the lowest candidates by B3LYP-D4 in C-PCM water, in PySCF, 3 runs (3 to 14 atoms): 17 to 429 s each on 4 vCPUs (AMD EPYC).", "vibrations by B3LYP-D4 in C-PCM water, in PySCF, 3 runs (3 to 14 atoms): 7 to 440 s each on 4 vCPUs (AMD EPYC).", "def2-TZVPD single points in PySCF, in four functionals in SMD water, and in ωB97M-V also in C-PCM and a vacuum, 5 runs (3 to 28 atoms): 18 to 758 s each on 4 vCPUs (AMD EPYC, Intel Xeon)."]}